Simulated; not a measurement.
{"formula": "Mg2ZnTeO6", "space_group": "R3", "property": "Raman spectrum", "method": {"name": "harmonic modes at Γ, from force constants, Born charges and Raman tensors by perturbation theory in r²SCAN, with Placzek's formula for a powder's areas at 532 nm and 300 K, off resonance", "program": "The DFT code, with our own scripts for the modes, their symmetries and their areas", "known_error": "In our tests on 40 insulators, half of 110 measured Raman lines were met within 1.4%, and nine in ten within 7%; the line of largest area was the one that is measured strongest in 8 of 10 crystals (whose spectra we took from memory), and no efficiency was set against a measured one."}, "notes": ["Strongest means of largest area. Widths aren't calculated, and a narrow line may stand taller.", "Only a few kinds of bond are examined in naming a mode's motion, so it may also stretch others.", "Stability away from Γ wasn't calculated.", "The values leave out spin–orbit coupling.", "The remaining notes are on the crystal's structure and ground state.", "The gap in r²SCAN is typically 20 to 30% too narrow, by our tests."], "values": {"lines_allowed_by_symmetry": 18, "strongest_line_cm-1": 706, "strongest_line_percent_of_area": 68, "strongest_line_efficiency_1e-9_per_cm_per_sr": 410, "total_efficiency_1e-9_per_cm_per_sr": 600, "lines": [{"frequency_cm-1": 120, "symmetry": "A", "area_percent_of_strongest": 8, "kinetic_energy_and_motion": "Zn 74%; stretches Zn–O"}, {"frequency_cm-1": 191, "symmetry": "E", "area_percent_of_strongest": 3, "kinetic_energy_and_motion": "Zn 72%"}, {"frequency_cm-1": 248, "symmetry": "A", "area_percent_of_strongest": "<1", "kinetic_energy_and_motion": "Mg 66%, Te 19%"}, {"frequency_cm-1": 270, "symmetry": "E", "area_percent_of_strongest": 1, "kinetic_energy_and_motion": "O 63%, Mg 27%"}, {"frequency_cm-1": 298, "symmetry": "E", "area_percent_of_strongest": 1, "kinetic_energy_and_motion": "O 46%, Mg 45%"}, {"frequency_cm-1": 307, "symmetry": "A", "area_percent_of_strongest": "<1", "kinetic_energy_and_motion": "Mg 57%, O 42%"}, {"frequency_cm-1": 334, "symmetry": "E", "area_percent_of_strongest": 1, "kinetic_energy_and_motion": "O 67%, Mg 24%"}, {"frequency_cm-1": 393, "symmetry": "E", "area_percent_of_strongest": "<1", "kinetic_energy_and_motion": "Mg 56%, O 30%"}, {"frequency_cm-1": 403, "symmetry": "A", "area_percent_of_strongest": 1, "kinetic_energy_and_motion": "O 51%, Mg 35%"}, {"frequency_cm-1": 417, "symmetry": "A", "area_percent_of_strongest": 11, "kinetic_energy_and_motion": "O 91%"}, {"frequency_cm-1": 442, "symmetry": "E", "area_percent_of_strongest": 3, "kinetic_energy_and_motion": "O 72%, Mg 22%"}, {"frequency_cm-1": 447, "symmetry": "A", "area_percent_of_strongest": 2, "kinetic_energy_and_motion": "O 77%, Mg 17%"}, {"frequency_cm-1": 513, "symmetry": "E", "area_percent_of_strongest": 3, "kinetic_energy_and_motion": "O 85%"}, {"frequency_cm-1": 535, "symmetry": "A", "area_percent_of_strongest": 3, "kinetic_energy_and_motion": "O 91%"}, {"frequency_cm-1": 580, "symmetry": "E", "area_percent_of_strongest": 5, "kinetic_energy_and_motion": "O 99%; stretches Te–O"}, {"frequency_cm-1": 637, "symmetry": "A", "area_percent_of_strongest": "<1", "kinetic_energy_and_motion": "O 93%; stretches Te–O"}, {"frequency_cm-1": 667, "symmetry": "E", "area_percent_of_strongest": 2, "kinetic_energy_and_motion": "O 94%; stretches Te–O"}, {"frequency_cm-1": 706, "symmetry": "A", "area_percent_of_strongest": 100, "kinetic_energy_and_motion": "O 100%; stretches Te–O"}], "optical_modes_by_where_symmetry_allows_them": {"Raman and infrared": "9A + 9E"}, "mean_electronic_permittivity": 3.6}, "structure": {"cell": {"a": 5.161, "c": 13.894}, "sites": [["Mg", "3a", 0, 0, 0], ["Mg", "3a", 0, 0, 0.49], ["Zn", "3a", 0, 0, 0.2162], ["Te", "3a", 0, 0, 0.6953], ["O", "9b", 0.001, 0.7099, 0.6043], ["O", "9b", 0.0299, 0.3351, 0.7639]], "relaxed_in": "r²SCAN", "starting_structure": "a calculated one from the Alexandria database"}, "ground_state": {"method": "r²SCAN", "program": "dft", "energy_above_hull_meV_per_atom": 25, "magnetic_order": "none"}, "notes_on_the_results": {"notes": ["In the vibration at 706 cm⁻¹, with the largest move of an atom taken as 0.1 Å, the first-order changes of length include +0.10 Å for Te–O (1.91 to 1.96 Å long), −0.08 to −0.07 Å for Zn–O (1.99 to 2.33 Å long, and changing most at 1.99) and −0.06 to +0.02 Å for Mg–O (2.03 to 2.18 Å long, and changing most at 2.04).", "For the three strongest lines, the sites with at least 15% of the kinetic energy are: O1 (51%) and O2 (49%) in the A line at 706 cm⁻¹; O1 (74%) and O2 (17%) in the A line at 417 cm⁻¹; Zn (74%) in the A line at 120 cm⁻¹. An element's sites are numbered in the structure's order.", "Polar modes are given at their transverse frequencies, with only the Raman area that is scattered within about 15 cm⁻¹ of those. Their longitudinal and oblique waves scatter at other frequencies, up to 749 cm⁻¹, and are left out of the lines, the total and the shares."]}, "run_times": {"this_property": ["r²SCAN DFPT Γ-point phonons, permittivity and Born charges with their ground state (10 atoms, 98 k-points, further k-points of its own for the field's response): 21 s on 16 vCPUs (AMD EPYC).", "r²SCAN DFPT Raman tensors and χ⁽²⁾ with their ground state (10 atoms, 3×3×3 k-mesh, 5×5×5 k-mesh for the density and further k-points of its own for the field's response): 43 s on 16 vCPUs (Intel Xeon).", "Together these used 17 vCPU-minutes."]}}